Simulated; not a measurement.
{"formula": "Hf3N4", "space_group": "I-43d", "property": "effective masses", "method": {"name": "r²SCAN without spin–orbit coupling or phonons, as the bare bands' conductivity masses, averaged over each edge's carriers at 300 K", "program": "The DFT code and BoltzTraP2 26.3.1", "known_error": "In our tests against HSE06 with spin–orbit coupling, r²SCAN's mean masses were 8% off for the electrons of 12 semiconductors and 13% off for the holes of nine, which were mostly too light."}, "notes": ["The distance to the next band is the least at one k-point, among the states within 0.1 eV of the edge.", "Spin–orbit coupling splits a degenerate valence top, and in our tests on nine cubic crystals made the holes' density-of-states mass 1.8 times lighter.", "The remaining notes are on the crystal's structure and ground state.", "The measured crystal that matches it was made under high pressure, and may be only metastable at normal pressure.", "A real form can lie above another if it is made at high pressure or temperature. DFT can also misrank two forms, as r²SCAN puts rutile above anatase, and hcp Co above bcc.", "The gap in r²SCAN is typically 20 to 30% too narrow, by our tests.", "With spin–orbit coupling a gap in r²SCAN is usually too narrow, so it needn't be nearer the real one than the gap without."], "caution": "The crystal's structure or ground state is in some doubt; see the notes after the results.", "values": {"electron_mass_mₑ": 0.41, "electron_density_of_states_mass_mₑ": 0.64, "effective_density_of_conduction_states_at_300_K_per_cm3": 1.3e+19, "conduction_bottom_at": "Γ", "distance_to_the_next_conduction_band_eV": 0.0, "hole_mass_mₑ": 0.83, "hole_density_of_states_mass_mₑ": 1.9, "effective_density_of_valence_states_at_300_K_per_cm3": 6.6e+19, "valence_top_at": "Γ", "distance_to_the_next_valence_band_eV": 0.0}, "structure": {"cell": {"a": 6.707}, "sites": [["Hf", "12a", 0.375, 0, 0.25], ["N", "16c", 0.065, 0.065, 0.065]], "relaxed_in": "r²SCAN", "starting_structure": "a measured one from the Crystallography Open Database"}, "ground_state": {"method": "r²SCAN", "program": "dft", "energy_above_hull_meV_per_atom": 87, "magnetic_order": "none"}, "notes_on_the_results": {"notes": ["Two bands meet at the conduction bottom.", "Three bands meet at the valence top.", "The remaining notes are on the crystal's structure and ground state.", "The crystal lies 87 meV per atom above another structure of this formula, one from OQMD in space group C2/m."]}, "run_times": {"this_property": ["r²SCAN single point with band energies, 4 runs (14 atoms, 4×4×4 k-mesh): from 10 s (bands at 20 k-points) to 40 s (bands at 78 k-points) on 4 vCPUs (AMD EPYC), summing to 97 s.", "r²SCAN single point with band energies, 2 runs (14 atoms, 4×4×4 k-mesh, bands at 320 k-points): 24 to 50 s each on 16 vCPUs.", "BoltzTraP2, band interpolation and Boltzmann transport (14 atoms, 5 bands, 193 irreducible k-points): 8 s on 4 vCPUs (AMD EPYC).", "Together these used 27 vCPU-minutes."]}}